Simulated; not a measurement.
{"formula": "Rb2Tl3InBr6", "space_group": "C2/m", "property": "refractive index and optical absorption", "method": {"name": "r²SCAN+rVV10 by independent particles, moved to HSE06's gap, without excitons, local fields, phonons or spin–orbit coupling", "program": "dft", "known_error": "In our tests on 54 crystals with direct gaps over 1.2 eV, it missed the refractive index measured below the gap by 3% on average, while Abbe numbers were about a quarter too high, and absorption near the edge was often only half the measured."}, "notes": ["If p, d or f levels of Tl form a band edge, spin–orbit coupling mixes them, which can shrink the spread between polarisations.", "The onsets share the error of HSE06's gap. In our tests on 150 semiconductors to which it gave 1 to 4 eV, HSE06 missed the measured gap by 0.3 eV on average, and was up to about 1 eV too narrow in ionic ones.", "In our tests on five halides of Tl or Pb, HSE06's gap with the coupling was 0.4 to 1.0 eV narrower than the measured one.", "Coordinates of k are in the reciprocal axes of the conventional cell.", "The remaining notes are on the crystal's structure and ground state.", "Without spin–orbit coupling, the gap in r²SCAN+rVV10 of a halide of Tl or Pb is typically about 10% too narrow.", "With spin–orbit coupling a gap in r²SCAN+rVV10 is usually too narrow, so it needn't be nearer the real one than the gap without."], "caution": "Some of these results are doubtful; see the notes after them.", "values": {"refractive_index_at_long_wavelengths": 2.02, "electronic_permittivity": 4.06, "refractive_index_at_589_nm": 2.12, "birefringence_at_long_wavelengths": 0.004, "birefringence_at_589_nm": 0.007, "abbe_number": 12, "onset_of_direct_absorption_at_1_per_μm_eV": 2.97, "onset_above_band_gap_eV": 0.03, "onset_of_direct_absorption_at_10_per_μm_eV": 3.74, "direct_absorption_at_589_nm_per_μm": 0, "efficiency_of_an_ideal_solar_cell_0.5_μm_thick_by_direct_absorption_percent": 4.8}, "structure": {"cell": {"a": 20.576, "b": 4.722, "c": 9.442, "beta": 103.38}, "sites": [["Rb", "4i", 0.3349, 0, 0.1698], ["Tl", "2a", 0, 0, 0], ["Tl", "4i", 0.3322, 0, 0.6663], ["In", "2c", 0, 0, 0.5], ["Br", "4i", 0.1644, 0, 0.5763], ["Br", "4i", 0.1653, 0, 0.0861], ["Br", "4i", 0.4971, 0, 0.7469]], "relaxed_in": "r²SCAN+rVV10", "starting_structure": "a calculated one from the Alexandria database"}, "ground_state": {"method": "r²SCAN+rVV10", "program": "dft", "energy_above_hull_meV_per_atom": 38, "magnetic_order": "none"}, "notes_on_the_results": {"notes": ["Every transition is moved up by 0.45 eV, which makes the least direct gap 2.97 eV, as in HSE06. The band gap in HSE06 is 2.94 eV, and without phonons nothing is absorbed between the two.", "The transition across r²SCAN+rVV10's least direct gap, at the zone-boundary point k = (0.5, 0.5, 0), is allowed: its Kane energy 2|p|²/m is 1.74 eV, as a mean over polarisations.", "Some polarisation reaches 1 per μm at 2.97 eV, and at 3.24 eV all of them do, a spread of 0.27 eV. The first polarisation lies along b and the last perpendicular to the bc plane, 90° apart.", "Up to 10 eV, the mean ε₂, smoothed by 0.1 eV, has peaks of 2.3 at 4.0 eV, 6.8 at 5.7 eV, 6.2 at 6.4 eV and 4.9 at 7.4 eV.", "Sunlight (AM1.5G) offers 2.2 mA/cm² above the band gap of 2.94 eV, of which a film 500 nm thick on a mirror, with no reflection at its front, absorbs 2.0. With only the radiative loss of a perfect absorber with that gap, a film's efficiency would be 4.8%.", "Spin–orbit coupling, which is left out, narrows the least direct gap by 0.14 eV, and may move the onsets by as much."]}, "run_times": {"this_property": ["HSE06 single point with band energies (12 atoms, 30 k-points, bands at 6 k-points): 15 s on 16 vCPUs (AMD EPYC).", "r²SCAN+rVV10 single point with independent-particle optics (12 atoms, 36 k-points, 132 bands, k·p interpolation between the k-points): 1.7 min on 4 vCPUs (Intel Xeon).", "r²SCAN+rVV10 single point with independent-particle optics (12 atoms, 36 k-points, 1 k-point for the optics, 30 empty bands): 54 s on 4 vCPUs (Intel Xeon).", "Together these used 14 vCPU-minutes."]}}